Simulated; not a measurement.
{"formula": "KCuUTe3", "space_group": "Cmcm", "property": "effective masses", "method": {"name": "r²SCAN+rVV10 without spin–orbit coupling or phonons, as the bare bands' conductivity masses, averaged over each edge's carriers at 300 K", "program": "The DFT code and BoltzTraP2 26.3.1", "known_error": "We have no test on magnets or on f bands, whose masses depend strongly on the functional."}, "notes": ["A carrier's mass is the harmonic mean over directions.", "The distance to the next band is the least at one k-point, among the states within 0.1 eV of the edge.", "The moments are held in their order, which a real crystal may have lost at 300 K. Another order, even of nearly the same energy, can halve or double a heavy mass.", "Values are capped at 50 mₑ. A heavier mass is only rough, and the interpolation's noise can make it far too light.", "In reality an actinide's 5f bands are much changed by spin–orbit coupling and by correlation, which are left out, so the figures for any edge that is made of them are only a rough guide.", "The remaining notes are on the crystal's structure and ground state.", "A partly filled 5f shell has several states in r²SCAN, and a calculation can end in one that is up to 0.1 eV per atom above the lowest, with another gap and another ranking of the magnetic orders.", "The ground state's moments on uranium are the spins alone, without the orbital moments that spin–orbit coupling brings. The real moments on uranium, and their order, may be quite different, or they may vanish.", "With moments on an open 5f shell, the gap in r²SCAN+rVV10 was typically one to two thirds of HSE06's in our tests, both without spin–orbit coupling, which may narrow them.", "r²SCAN+rVV10 can choose the wrong magnetic order, or give one to a crystal that really has none."], "caution": "Some of these results are doubtful; see the notes after them.", "values": {"electron_mass_mₑ": 2.4, "electron_masses_by_direction_mₑ": {"along c": 1.6, "along a": 1.7, "along b": 28}, "electron_density_of_states_mass_mₑ": 3.4, "effective_density_of_conduction_states_at_300_K_per_cm3": 1.6e+20, "distance_to_the_next_conduction_band_of_its_spin_eV": 0.12, "hole_mass_mₑ": 2.9, "hole_masses_by_direction_mₑ": {"along c": 0.98, "along a": 36, "along b": "over 50"}, "hole_density_of_states_mass_mₑ": 7.0, "effective_density_of_valence_states_at_300_K_per_cm3": 4.6e+20, "distance_to_the_next_valence_band_of_its_spin_eV": 0.01}, "structure": {"cell": {"a": 4.321, "b": 15.327, "c": 11.408}, "sites": [["K", "4c", 0, 0.2527, 0.25], ["Cu", "4c", 0, 0.533, 0.25], ["U", "4a", 0, 0, 0], ["Te", "4c", 0, 0.9321, 0.25], ["Te", "8f", 0, 0.3664, 0.5657]], "relaxed_in": "r²SCAN+rVV10", "starting_structure": "a calculated one from the Alexandria database"}, "ground_state": {"method": "r²SCAN+rVV10", "program": "dft", "energy_above_hull_meV_per_atom": 0, "magnetic_order": "antiferromagnetic"}, "notes_on_the_results": {"notes": ["Holes: 0.98 mₑ along c, 35.7 along a and 220 along b, with a harmonic mean of 2.85. Their density-of-states mass, with all bands and valleys, is 6.98 mₑ. At the edge's own wavevector, the next band of its spin lies 0.09 eV lower. Among the states within 0.1 eV of the edge, that vertical distance falls to about 0.01 eV.", "The gap of these bands, 0.53 eV, is well under HSE06's, 1.57, so their edges may be other states than the real ones, or have other shapes.", "The magnetic cell is twice as large as the crystal's primitive cell. That folds the bands, so the next band can be the same one, brought from another wavevector.", "The remaining notes are on the crystal's structure and ground state.", "The ground state's band edges weren't searched for again with spin–orbit coupling, so its gap with that may be too wide."]}, "run_times": {"this_property": ["r²SCAN+rVV10 single point with band energies, 7 runs (24 atoms, 96 k-points, spin-polarised): from 61 s (bands at 28 k-points) to 12 min (bands at 320 k-points) on 16 vCPUs, summing to 44 min.", "BoltzTraP2, band interpolation and Boltzmann transport (24 atoms, 24 bands, 581 irreducible k-points): 14 s on 4 vCPUs (Intel Xeon).", "Together these used 12 vCPU-hours."]}}